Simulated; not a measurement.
{"film": "amorphous InGaZnO₄", "defect": "one H in an oxygen vacancy", "method": "Plane-wave PAW DFT in VASP 6.6.1, with the potentials In_d, Ga_d_GW, Zn, O and H, at 450 eV, in a periodic amorphous cell of about 72 metal atoms, made self-consistent at the one k-point (¼, ¼, ¼). Each run begins with a rough one in PBEsol, which in a charged cell gives a BRMIX warning, as it starts from neutral atoms. Every run is a single point at a structure that r²SCAN relaxed in our DFT code, in a cell that a learned potential had quenched. A defect's structure is a minimum from a search about one site. It needn't be the lowest there, nor its charge the stable one. The cell has one defect for about 100 O, and a uniform background cancels any charge. Its O are matched to the perfect film's by the least movement, which also names any vacant site, and a distance from the defect is from the nearest of that site and its H. r²SCAN and LAK are meta-GGAs, and HSE06 is a screened hybrid. A quadrupole coupling, as NMR sees it, is C_Q = eQV_zz/h, where V_zz is the largest principal value in size of the electric field gradient at the nucleus, with the atoms at rest and no spin. η is that tensor's asymmetry, from 0 to 1, and near 1 the sign of C_Q means little. Q is 2.85783 for ²H, −25.58 for ¹⁷O, 772 for ¹¹⁵In, 107 for ⁷¹Ga and 122 for ⁶⁷Zn, in mb (Pyykkö, Mol. Phys. 116, 1328, 2018), the last good to 8%. The cores are frozen, so their polarisation is left out. The atoms described are any H, any hydroxyl's O, the nearest metal to any H on metal and, where electrons are trapped, the nearby metal or pair of metals whose spheres gain most s electrons in r²SCAN. Beside an H, those must also match the metals that hold the electrons in our DFT code. If that leaves no O or no metal, the most changed one is added, which is that within 4 Å whose 1s level the defect moves most, up or down. In, Ga and Zn count as bonded to O within 2.65, 2.35 and 2.5 Å, and to H within 2.45, 2.2 and 2.25, and H to O within 1.3.", "film's_making": "The film is modelled by 8 cubic, periodic and stoichiometric cells of 168 atoms, with no surface and no hydrogen of their own. A learned potential cooled each from a melt, at 10 K/ps from 1,900 to 700 K, at no pressure. r²SCAN relaxed the cells to zero pressure, though a cube keeps a shear stress of about 1 GPa, and aged them: it put a vacancy (neutral, and +2) or a proton at each O, or a hydride beside each metal atom, relaxed, undid that and relaxed again, and kept any form that was over 0.04 eV lower with no O–O or metal–metal bond. A wider search can still find lower ones. A sputtered or ALD film isn't made so, and its structure may differ.", "known_errors": "Against PySCF's r²SCAN with all electrons in 11 small molecules, the gradients at In, Ga and Zn were on average 10 to 12% too small with the usual potentials, and 2 to 4% with semicore ones, which free the next s and p shells. With either they were about 4% too small at O, and 3% too large at H. In four cells of amorphous InGaZnO₄, semicore potentials raised In's by 10%, Ga's by 9% and Zn's by 4%. No value here is corrected for that. In five defects' cells with the usual potentials, a cutoff of 600 eV or four k-points moved an element's in r²SCAN by under 1% on average. No larger cell was tried, and no second code has repeated a film.", "lab_check": "Against seven measured couplings of Zn, Ga and O in crystalline oxides and hydroxides, r²SCAN's median miss was 20%, which misses our bar of 15%, LAK's 20% and HSE06's 18%. r²SCAN's were 20 to 26% too small at three Ga, 43% at the one Zn, and up to 17% too large at three O. With semicore potentials, which we tried afterwards, its median miss was 18%. We found none at In or H, or in a film.", "series": "Quadrupole couplings: single H atoms in oxygen vacancies in amorphous InGaZnO₄", "cell": {"name": "cell 1, site 98", "atoms_with_no_defect": "In24 Ga24 Zn24 O96", "side_Å": 12.93, "film's_density_g/cm³": 5.84}, "charge": "+1", "hydrogen_is": "H on metal", "metals_about_the_vacant_site_in_the_perfect_film": "InGaZn", "atoms_within_4_Å_of_the_defect_or_described_below,_by_their_numbers_in_this_cell,_xyz_in_Å": "the vacant site: -0.34 0.01 0.19; H 167: 0.00 0.00 0.00; Zn 59: 1.28 0.25 1.24; Ga 42: -0.39 0.77 -1.61; In 15: -0.98 -2.04 -0.07; O 112: -1.04 -1.01 -2.07; O 158: 0.36 2.44 -0.56; Ga 31: -2.50 0.22 1.61; O 130: -2.76 -0.94 0.27; O 140: -2.10 1.94 1.06; O 111: 2.71 0.88 0.14; Ga 41: -0.44 2.78 1.08; O 108: 0.91 -2.75 -0.45; O 150: 0.59 1.83 2.30; O 162: -2.07 1.62 -1.74; O 163: -1.51 -0.30 3.06; O 124: 1.74 -1.12 2.48; O 125: 2.25 -0.16 -2.62; O 96: -0.46 -3.06 1.96; O 165: 0.02 1.45 -3.30; Ga 39: 3.47 -0.02 -1.29; In 4: 0.11 -1.87 3.57", "nuclei": [{"nucleus": "²H of atom 167", "is": "an H on metal", "neighbours_(and_how_many_O_each_metal_has)": "Zn at 1.80 Å (3 O), Ga at 1.83 Å (4 O), In at 2.27 Å (5 O); nearest O at 2.53 and 2.53 Å", "C_Q_MHz": {"r²SCAN": 0.04, "LAK": 0.04, "HSE06": 0.043}, "η": {"r²SCAN": 0.73, "LAK": 0.75, "HSE06": 0.7}}, {"nucleus": "¹⁷O of atom 162", "is": "the most changed O within 4 Å", "neighbours_(and_how_many_O_each_metal_has)": "Ga at 1.88 Å (4 O), Zn at 1.96 Å (4 O), In at 2.11 Å (5 O), In at 2.19 Å (5 O)", "from_the_defect_Å": 3.05, "in_the_perfect_film": "Ga at 1.88 Å (5 O), Zn at 2.00 Å (5 O), In at 2.10 Å (5 O), In at 2.17 Å (5 O)", "moved_from_there_Å": 0.06, "in_the_perfect_film_in_r²SCAN": {"C_Q_MHz": -1.84, "η": 0.98}, "C_Q_MHz": {"r²SCAN": -2.06, "LAK": -1.95, "HSE06": -2.15}, "η": {"r²SCAN": 0.34, "LAK": 0.43, "HSE06": 0.25}}, {"nucleus": "⁶⁷Zn of atom 59", "is": "the nearest metal to an H on metal", "neighbours": "O at 1.90, 1.91 and 2.03 Å; H at 1.80 Å; nearest metal Ga at 3.07 Å", "from_the_defect_Å": 1.8, "in_the_perfect_film": "O at 1.91, 1.93, 1.95 and 2.07 Å; nearest metal Ga at 3.09 Å", "moved_from_there_Å": 0.06, "in_the_perfect_film_in_r²SCAN": {"C_Q_MHz": 15.3, "η": 0.66}, "C_Q_MHz": {"r²SCAN": 19.5, "LAK": 19.6, "HSE06": 19.6}, "η": {"r²SCAN": 0.82, "LAK": 0.83, "HSE06": 0.87}}], "other_atoms_within_4_Å": {"columns": "the atom (and its neighbours), its distance from the defect in Å, C_Q in MHz in the perfect film in r²SCAN, the same here in r²SCAN, LAK and HSE06, and η here in r²SCAN", "rows": ["Ga 42 (4 O and 1 H, was 5 O) 1.83 -26.6 -12.7 -12.8 -13.0 0.69", "In 15 (5 O and 1 H, was 6 O) 2.16 266 300 298 317 0.78", "O 112 (InGa2, was InGa2Zn) 2.53 -3.41 4.96 4.66 5.15 0.74", "O 158 (Ga3) 2.53 6.05 6.46 6.14 6.63 0.10", "Ga 31 (4 O) 2.60 18.9 -14.9 -14.9 -15.7 0.96", "O 130 (InGaZn, was InGaZn2) 2.60 -3.56 4.05 3.79 4.24 0.46", "O 140 (InGa2, was InGa2Zn) 2.75 3.98 4.79 4.57 4.94 0.56", "O 111 (InGaZn) 2.85 5.22 5.15 4.79 5.37 0.09", "Ga 41 (4 O) 2.92 -8.0 -10.6 -10.6 -11.1 0.36", "O 108 (InGaZn) 2.93 5.27 5.26 4.81 5.48 0.97", "O 150 (In2GaZn) 2.94 1.75 1.33 1.25 1.39 0.92", "O 163 (In2GaZn) 3.11 -2.14 -1.65 -1.49 -1.77 0.30", "O 124 (In2Zn) 3.23 5.50 5.70 5.27 5.99 0.40", "O 125 (GaZn2) 3.46 3.90 3.49 -3.23 3.68 0.98", "O 96 (In3Zn) 3.54 -2.09 2.28 2.05 2.47 0.70", "O 165 (InGaZn) 3.60 4.49 3.98 3.71 4.20 0.64", "Ga 39 (4 O) 3.71 13.0 12.0 12.0 12.5 0.78", "In 4 (5 O) 3.89 266 306 303 321 0.35"]}, "run_times": ["r²SCAN ground state, with core levels and field gradients, in VASP, 2 runs (168 atoms): 577 to 978 s each on 16 vCPUs (AMD EPYC).", "LAK ground state, with core levels and field gradients, in VASP (168 atoms): 1,148 s on 16 vCPUs (AMD EPYC).", "HSE06 ground state, with core levels and field gradients, in VASP (168 atoms): 3,613 s on 16 vCPUs (Intel Xeon)."]}